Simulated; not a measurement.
{"formula": "Ag3AuSe2", "space_group": "I4_132", "property": "refractive index and optical absorption", "method": {"name": "r²SCAN by independent particles, moved to HSE06's gap, without excitons, local fields, phonons or spin–orbit coupling", "program": "dft", "known_error": "In our tests on 54 crystals with direct gaps over 1.2 eV, it missed the refractive index measured below the gap by 3% on average, while Abbe numbers were about a quarter too high, and absorption near the edge was often only half the measured."}, "notes": ["The onsets share the error of HSE06's gap. In our tests on 80 compounds of Cu or Ag, HSE06 missed the measured gap by 0.35 eV on average, and was usually too narrow.", "The remaining notes are on the crystal's structure and ground state.", "r²SCAN puts Cu's and Ag's filled d levels too high, so such a compound's gap is typically 0.6 to 1.1 eV too narrow, and can close."], "caution": "Some of these results are doubtful; see the notes after them.", "values": {"refractive_index_at_long_wavelengths": 3.39, "electronic_permittivity": 11.5, "refractive_index_at_589_nm": 3.29, "abbe_number": null, "onset_of_direct_absorption_at_1_per_μm_eV": 1.02, "onset_above_band_gap_eV": 0.13, "onset_of_direct_absorption_at_10_per_μm_eV": 1.57, "direct_absorption_at_589_nm_per_μm": 22, "efficiency_of_an_ideal_solar_cell_0.5_μm_thick_by_direct_absorption_percent": 26.6}, "structure": {"cell": {"a": 10.036}, "sites": [["Ag", "24f", 0.3708, 0, 0.25], ["Au", "8a", 0.125, 0.125, 0.125], ["Se", "16e", 0.2675, 0.2675, 0.2675]], "relaxed_in": "r²SCAN", "starting_structure": "a measured one from the Crystallography Open Database"}, "ground_state": {"method": "r²SCAN", "program": "dft", "energy_above_hull_meV_per_atom": 0, "magnetic_order": "none"}, "notes_on_the_results": {"notes": ["Every transition is moved up by 0.46 eV, which makes the least direct gap 0.89 eV, as in HSE06. That is also its band gap.", "The transition across r²SCAN's least direct gap, at Γ, is forbidden or nearly so: its Kane energy 2|p|²/m is under 0.01 eV. The first transition at that point whose mean Kane energy is 1 eV or more lies 0.30 eV higher.", "Up to 8 eV, the mean ε₂, smoothed, has peaks of 6.9 at 1.9 eV and 13 at 3.5 eV.", "Light of 589 nm lies above the direct gap, so the index there is the real part of a complex one, which we haven't tested and which can change fast with the wavelength. The index doesn't rise from 656 nm to 486, where it is 3.56 and 3.45, so it has no Abbe number.", "Sunlight (AM1.5G) offers 52.1 mA/cm² above the band gap of 0.89 eV, of which a film 500 nm thick on a mirror, with no reflection at its front, absorbs 48.1. With only the radiative loss of a perfect absorber with that gap, a film's efficiency would be 26.6%. That is as uncertain as the absorption near the edge.", "The shift exceeds the gap that it corrects, so the strength of the absorption near the edge is uncertain. If p, d or f levels of Au form a band edge, spin–orbit coupling mixes them, which can brighten a weak or forbidden transition, though not one that parity forbids.", "The remaining notes are on the crystal's structure and ground state.", "The ground state's band edges weren't searched for again with spin–orbit coupling, so its gap with that may be too wide."]}, "run_times": {"this_property": ["HSE06 single point (24 atoms, 3×3×3 k-mesh): 48 s on 16 vCPUs (AMD EPYC).", "HSE06 single point (24 atoms, 3×3×3 k-mesh): 83 s on 16 vCPUs (AMD EPYC).", "r²SCAN single point with independent-particle optics, 2 runs (24 atoms, 4×4×4 k-mesh): 67 s (1 k-point for the optics, 30 empty bands) and 18 min (96 empty bands) on 4 vCPUs (AMD EPYC).", "Together these used 1.9 vCPU-hours."]}}